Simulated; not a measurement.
{"formula": "ScPt6Cu", "space_group": "P4/mmm", "property": "optical response and colour of a metal", "method": {"name": "r²SCAN", "program": "dft", "known_error": "In our tests on 21 metals, its reflectance near 633 nm missed the measured one by 4 percentage points in the median, but by 19 to 28 in copper, TiN and AuAl₂, and in an earlier test by 38 in VN."}, "notes": ["The spectrum is that of independent particles, without local fields or spin–orbit coupling. The free electrons' damping isn't calculated, but taken as 0.1 eV. The transitions between bands are smeared by 0.1 eV, and their lifetimes, which would smooth peaks and dips, are left out.", "A reflectance is a flat surface's at normal incidence, and the colour is that of its mirror reflection in daylight. They and ε are means over polarisations. The film is free-standing and has that mean ε, and the sunlight is AM1.5G. The sphere is far smaller than the wavelength, and a value for a range is a mean over photon energy. The dip is the lowest clear local minimum from 390 to 750 nm, and its place is only rough.", "The lowest plasmon is taken as the first energy at which ε₁ rises through zero with an ε₂ under 2, or under 5 if that zero is sharp."], "values": {"unscreened_plasma_energy_of_free_electrons_eV": 5.5, "least_unscreened_plasma_energy_over_polarisations_eV": 5.22, "polarisation_of_plasmon_and_onset": "none, as they are those of the mean ε", "lowest_plasmon_eV": null, "interband_onset_eV": null, "reflectance_percent": {"450 nm": 64, "550 nm": 62, "633 nm": 55, "650 nm": 56}, "permittivity_at_633_nm": {"ε1": 0.47, "ε2": 22}, "dip_in_reflectance": {"wavelength_nm": 610, "reflectance_percent": 54}, "interband_ε2": {"0.5 eV": 66, "0.75 eV": 59, "1 eV": 54, "1.25 eV": 33, "1.5 eV": 26, "2 eV": 22, "3 eV": 17, "5 eV": 7.7}, "colour_CIELAB": {"L*": 82, "a*": -5, "b*": -3, "C*": 6}, "sunlight_absorbed_by_an_opaque_piece_percent": 33, "daylight_through_a_10_nm_film_percent": 15, "width_of_hyperbolic_range_eV": 0.0, "absorption_of_a_small_sphere_in_water_um2_per_um3": {"400 to 700 nm": 12, "700 to 1350 nm": 4.2}, "mean_interband_ε2_from_800_to_2500_nm": 47}, "structure": {"cell": {"a": 3.921, "c": 7.857}, "sites": [["Sc", "1a", 0, 0, 0], ["Pt", "1c", 0.5, 0.5, 0], ["Pt", "1d", 0.5, 0.5, 0.5], ["Pt", "4i", 0, 0.5, 0.2567], ["Cu", "1b", 0, 0, 0.5]], "relaxed_in": "r²SCAN", "starting_structure": "a calculated one from the Alexandria database"}, "ground_state": {"method": "r²SCAN", "program": "dft", "energy_above_hull_meV_per_atom": 10, "magnetic_order": "none"}, "notes_on_the_results": {"notes": ["The free electrons' plasma energy is 5.50 eV (5.6 across c and 5.2 along c). The mean ε₁ first rises through zero at 1.94 eV, but with an ε₂ of 22 that is too damped to count as a plasmon. The mean ε has no plasmon up to 24 eV.", "Up to 8 eV, the mean ε₂ of the transitions between bands has a local peak of 32 at 2.2 eV. It is already over 1 at 0.3 eV, the lowest energy that is looked at, so no onset is given.", "At 633 nm, by axis, ε is −0.70 + 21i across c and 2.8 + 23i along c.", "Between 0.5 and 5 eV, a small sphere of it in water absorbs with its most prominent peak at 1.94 eV, where its cross-section for each volume is 9.3 μm² per μm³ and ε is −1.2 + 21i for the polarisation that absorbs most. By 5 eV that cross-section has risen further, to 69. The sphere's plasmon needs ε₁ near −3.5 and a small ε₂.", "From 1.86 eV to 1.98 eV, ε₁ is negative for one polarisation and positive for another. But to count as hyperbolic it has to be larger in size than ε₂ in both, and no such range is 0.05 eV wide. Within that stretch it comes nearest at 1.93 eV, where ε is −1.5 + 21i across c and 1.9 + 23i along c."]}, "run_times": {"this_property": ["r²SCAN single point with independent-particle optics (8 atoms, 486 k-points, 144 bands, k·p interpolation between the k-points): 96 s on 4 vCPUs (AMD EPYC)."]}}